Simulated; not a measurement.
{"property": "core-level binding energies and their shifts (XPS)", "surface": "bare Al(111)", "species": "What this step leaves on the surface.", "step": "Dissociative adsorption, on bare Al(111): MoO₂Cl₂ dissociates at its bond to O", "equation": "MoO₂Cl₂ → MoOCl₂* + O*", "notation": "A star marks what is bound to the surface.", "molecules": ["MoO₂Cl₂, dichlorodioxomolybdenum"], "structure_from": "r²SCAN+rVV10 in our DFT code relaxed it, after a search with a learned potential. In that functional the step's energy is -3.88 eV, where a negative one is downhill. That doesn't show that the step occurs, and the product may have lower forms.", "series": ["Core levels after a step on several surfaces: MoO₂Cl₂ dissociates at its bond to O, changing the surface", "Core levels after a step on bare Al(111): MoO₂Cl₂ dissociates at its bond to L, changing which ligand L reacts"], "slab": "The slab was cut from the bulk crystal, with 4 atomic layers. The lowest 2 are held at the bulk's places. Here its cell has 64 Al, Mo, 2 O and 2 Cl in all, on 1.10 nm², which makes 0.91 of the added species per nm².", "definition": "A binding energy is the energy that takes one electron out of that atom's core shell, with the other electrons relaxed and the nuclei held, as in the main line of an X-ray photoelectron spectrum (XPS). It counts from the Fermi level. For a shift from a gas, the clean face's work function is added. A shift is this line less the other, so that a positive one is a higher binding energy. Its initial-state part is the change in the depth of the shell's Kohn–Sham level without a hole, and its final-state part is the rest, which is negative where the hole is better screened. Satellites, multiplets and vibrations are left out.", "method": "Plane-wave PAW DFT in VASP 6.6.1, in r²SCAN, RPBE and PBEsol, all on that one structure, with a cutoff of 450 eV, real-space projectors, Gaussian smearing of 0.15 eV, a Γ-centred 3×3 mesh, and the Coulomb kernel cut off across the vacuum. The PAW files are Al_GW, Mo_sv, O and Cl_GW. Each energy is the difference of two self-consistent total energies, with and without the hole (ΔSCF). The hole is spherical and has no spin, and the rest of the core is frozen. The runs are spin-polarised, with a free moment. The electron goes to the Fermi level. Our own classical correction, for a charge and its mirror image with the calculated dipole, takes out the repulsion of the hole's periodic images. Where a run lost the species' moment, it was started again with a moment held at first and then freed, and the lower state is used, unless that start failed or strongly magnetised the slab. Charges are Bader's, from critic2, and count the hole's own. They're only a rough guide to a shift, since a hole makes its atom's basin swell, and the border between two atoms of one element moves easily. So a species' gain of Bader electrons overstates what the hole draws from the slab, most of all where its atom is bonded to the surface. A bond here is a distance within about 0.4 Å of the sum of two covalent radii.", "scale": "The calculation gives only differences, so each functional is made to match one measured line of each element, which no shift depends on: Mo 3d5/2 at 227.9 eV from the Fermi level in molybdenum (as given by the X-Ray Data Booklet); Cl 2p3/2 at 207.39 eV in HCl gas (as given by Beach, 1985); O 1s at 539.9 eV in H2O gas (as given by Ozaki et al., 2016); Al 2p3/2 at 72.7 eV from the Fermi level in aluminium (as given by Preobrajenski et al., 2021).", "known_errors": "Our lab check was on faces of metals, clean and with atoms or small molecules. r²SCAN missed 19 measured shifts of the substrate's own top atoms by 0.07 eV on average, or 20% of their mean size (RPBE by 0.06 eV and PBEsol by 0.06 eV), and by 0.1 at most, and had the right sign in 15 of the 15 of 0.2 eV or more. It missed 34 binding energies by 0.20 eV on average, or 0.05% (RPBE by 0.26 eV and PBEsol by 0.27 eV), and by 0.7 at most. In a change of those from one species or surface to another it missed by 0.29 eV, or 23% of the changes' mean size. That met our own marks. It had no case like this one, with such a species on this sort of substrate, so these values' errors may be larger. A transition metal's own line in a compound is less sure: r²SCAN missed 6 measured shifts of Ti, Cr, Fe and Co between gases by 0.45 eV on average, or 18% (HSE06 by 0.30 eV). The scale of Mo is set in a metallic crystal, and carries over to other materials less well. On such scales r²SCAN's binding energies of gases were off from measurements by -0.1 to +0.1 eV for Sn, -1.2 to -0.3 eV for Ti, -1.1 to -0.3 eV for Cr, +0.3 to +0.4 eV for Fe and +0.2 to +0.9 eV for Co (at most 0.3%), and no other element was tested. A distance between such a line and another element's has that error too, and shifts between like compounds should be surer. On the molecules by which we chose the PAW files, r²SCAN's shifts differed on average from those of all-electron PySCF, whose whole core relaxes, by 0.17 eV for Mo (3%; 4 molecules; 0.04 eV in the final-state part alone), 0.09 eV for Cl (3%; 7 molecules; 0.03 eV in the final-state part alone), 0.03 eV for O (2%; 8 molecules; 0.05 eV in the final-state part alone) and 0.15 eV for Al (6%; 6 molecules; 0.09 eV in the final-state part alone). In tests on Al, Cu or Ru, a line moved by 0.02 eV on average and 0.07 at most with the holes twice as far apart, at the same coverage (6 holes, in PBEsol); by 0.01 eV on average and 0.02 at most with a finer k-mesh (6 holes, in PBEsol); by 0.04 eV on average and 0.14 at most with a cutoff of 600 eV and exact projectors (6 holes, in r²SCAN). At the top of a tall species the holes' distance moved one by 0.11 eV. No thicker slab of a metal was tested. No shift of a surface species from a free molecule was checked against measurements, and such a one also has the error of the face's vacuum level. The lines are for this coverage, and include the field of the species in the other cells. In three PBEsol tests outside metals, a quarter of the coverage moved a line by 0.14 to 0.37 eV, or 14 to 27% of the species' change to the vacuum level. A line also depends on its structure: bonds 0.02 Å shorter moved one molecule's Hf 4f by 0.22 eV.", "doubts_on_the_structure": ["Each line's atom is described by its bonds in the structure that was used."], "substrate": {"about": "Its own lines are of a hole in a supercell of 64 atoms of the bulk crystal, at the slab's calculated lattice. The scales' crystals have lattices of their own, so even a pure metal's line can differ a little from the one that sets its scale.", "binding_energy_eV": {"Al 2p3/2": {"r²SCAN": 72.65, "RPBE": 72.64, "PBEsol": 72.64}}, "clean_face's_work_function_eV": {"r²SCAN": 4.07, "RPBE": 3.97, "PBEsol": 4.1}, "work_function_with_the_species_in_r²SCAN_eV": 4.66}, "lines": [{"line": "Mo 3d5/2", "atom": "Mo1", "which_is": "Mo in Cl2MoO, bonded to O and 2 Cl, and to 3 Al of the surface", "atoms_like_it_with_itself": 1, "bond_lengths_ang": {"O": [1.84], "Cl": [2.36, 2.55], "surface Al": [2.59, 2.63, 2.9]}, "height_over_the_clean_face's_outermost_heavy_atom_ang": 2.0, "doubt": "The atom has a moment, so its measured line is split by the hole's spin, and this is only about the mean of those parts.", "binding_energy_eV": {"r²SCAN": 228.37, "RPBE": 228.22, "PBEsol": 228.18}, "shifts": [{"from": "free MoO2Cl2's Mo bonded to 2 O and 2 Cl", "eV": {"r²SCAN": -7.17, "RPBE": -6.97, "PBEsol": -6.86}, "initial-state_part_in_r²SCAN_eV": -3.1, "final-state_part_in_r²SCAN_eV": -4.07}], "in_r²SCAN": {"bader_charge_without_and_with_the_hole_e": [0.2, -0.11], "species'_gain_of_bader_electrons_with_the_hole": 1.17, "moment_without_and_with_the_hole_muB": [0.95, 0.0], "correction_for_the_hole's_images_already_included_eV": 0.0}}, {"line": "Cl 2p3/2", "atom": "Cl2", "which_is": "Cl in Cl2MoO, bonded to Mo, and to Al of the surface", "atoms_like_it_with_itself": 1, "bond_lengths_ang": {"Mo": [2.55], "surface Al": [2.4]}, "height_over_the_clean_face's_outermost_heavy_atom_ang": 2.5, "binding_energy_eV": {"r²SCAN": 198.85, "RPBE": 198.83, "PBEsol": 198.86}, "shifts": [{"from": "free MoO2Cl2's Cl bonded to Mo", "eV": {"r²SCAN": -3.62, "RPBE": -3.63, "PBEsol": -3.61}, "initial-state_part_in_r²SCAN_eV": -1.02, "final-state_part_in_r²SCAN_eV": -2.6}], "in_r²SCAN": {"bader_charge_without_and_with_the_hole_e": [-0.75, -0.12], "species'_gain_of_bader_electrons_with_the_hole": 0.58, "correction_for_the_hole's_images_already_included_eV": -0.02}}, {"line": "O 1s", "atom": "O3", "which_is": "O, bonded to 3 Al of the surface", "atoms_like_it_with_itself": 1, "bond_lengths_ang": {"surface Al": [1.82, 1.83, 1.84]}, "height_over_the_clean_face's_outermost_heavy_atom_ang": 0.8, "binding_energy_eV": {"r²SCAN": 531.03, "RPBE": 530.95, "PBEsol": 531.16}, "shifts": [{"from": "free MoO2Cl2's O bonded to Mo", "eV": {"r²SCAN": -3.29, "RPBE": -3.34, "PBEsol": -3.21}, "initial-state_part_in_r²SCAN_eV": -1.33, "final-state_part_in_r²SCAN_eV": -1.96}], "in_r²SCAN": {"bader_charge_without_and_with_the_hole_e": [-1.75, -1.07], "species'_gain_of_bader_electrons_with_the_hole": 0.35, "correction_for_the_hole's_images_already_included_eV": 0.0}}, {"line": "O 1s", "atom": "O4", "which_is": "O in Cl2MoO, bonded to Mo, and to Al of the surface", "atoms_like_it_with_itself": 1, "bond_lengths_ang": {"Mo": [1.84], "surface Al": [1.79]}, "height_over_the_clean_face's_outermost_heavy_atom_ang": 2.4, "binding_energy_eV": {"r²SCAN": 530.23, "RPBE": 530.31, "PBEsol": 530.51}, "shifts": [{"from": "free MoO2Cl2's O bonded to Mo", "eV": {"r²SCAN": -4.09, "RPBE": -3.97, "PBEsol": -3.85}, "initial-state_part_in_r²SCAN_eV": -1.34, "final-state_part_in_r²SCAN_eV": -2.75}], "in_r²SCAN": {"bader_charge_without_and_with_the_hole_e": [-1.25, -0.82], "species'_gain_of_bader_electrons_with_the_hole": 0.79, "correction_for_the_hole's_images_already_included_eV": 0.0}}, {"line": "Cl 2p3/2", "atom": "Cl5", "which_is": "Cl in Cl2MoO, bonded to Mo", "atoms_like_it_with_itself": 1, "bond_lengths_ang": {"Mo": [2.36]}, "height_over_the_clean_face's_outermost_heavy_atom_ang": 2.9, "binding_energy_eV": {"r²SCAN": 198.14, "RPBE": 198.12, "PBEsol": 198.15}, "shifts": [{"from": "free MoO2Cl2's Cl bonded to Mo", "eV": {"r²SCAN": -4.33, "RPBE": -4.34, "PBEsol": -4.32}, "initial-state_part_in_r²SCAN_eV": -1.72, "final-state_part_in_r²SCAN_eV": -2.61}], "in_r²SCAN": {"bader_charge_without_and_with_the_hole_e": [-0.61, -0.04], "species'_gain_of_bader_electrons_with_the_hole": 0.7, "correction_for_the_hole's_images_already_included_eV": -0.02}}, {"line": "Al 2p3/2", "atom": "Al6", "which_is": "surface Al bonded to 3 Al, and to 2 O of the species", "atoms_like_it_with_itself": 1, "bond_lengths_ang": {"Al": [2.79, 2.85, 3.01], "species O": [1.79, 1.82]}, "height_over_the_clean_face's_outermost_heavy_atom_ang": 0.9, "binding_energy_eV": {"r²SCAN": 73.55, "RPBE": 73.54, "PBEsol": 73.51}, "shifts": [{"from": "the substrate's own line", "eV": {"r²SCAN": 0.9, "RPBE": 0.89, "PBEsol": 0.86}, "initial-state_part_in_r²SCAN_eV": 0.54, "final-state_part_in_r²SCAN_eV": 0.36}], "in_r²SCAN": {"bader_charge_without_and_with_the_hole_e": [1.49, 0.89], "correction_for_the_hole's_images_already_included_eV": 0.0}}, {"line": "Al 2p3/2", "atom": "Al7", "which_is": "surface Al bonded to 9 Al, and to Mo of the species", "atoms_like_it_with_itself": 3, "bond_lengths_ang": {"Al": "2.76 to 2.95", "species Mo": [2.63]}, "height_over_the_clean_face's_outermost_heavy_atom_ang": -0.1, "binding_energy_eV": {"r²SCAN": 72.45, "RPBE": 72.48, "PBEsol": 72.49}, "shifts": [{"from": "the substrate's own line", "eV": {"r²SCAN": -0.2, "RPBE": -0.17, "PBEsol": -0.15}, "initial-state_part_in_r²SCAN_eV": -0.23, "final-state_part_in_r²SCAN_eV": 0.03}], "in_r²SCAN": {"bader_charge_without_and_with_the_hole_e": [0.42, -1.32], "range_of_the_like_atoms'_initial-state_shifts_from_this_one_eV": [-0.24, 0.28], "correction_for_the_hole's_images_already_included_eV": 0.0}}, {"line": "Al 2p3/2", "atom": "Al8", "which_is": "surface Al bonded to 8 Al, and to O of the species", "atoms_like_it_with_itself": 2, "bond_lengths_ang": {"Al": "2.79 to 2.87", "species O": [1.84]}, "height_over_the_clean_face's_outermost_heavy_atom_ang": 0.0, "binding_energy_eV": {"r²SCAN": 73.09, "RPBE": 73.1, "PBEsol": 73.1}, "shifts": [{"from": "the substrate's own line", "eV": {"r²SCAN": 0.44, "RPBE": 0.46, "PBEsol": 0.46}, "initial-state_part_in_r²SCAN_eV": 0.34, "final-state_part_in_r²SCAN_eV": 0.1}], "in_r²SCAN": {"bader_charge_without_and_with_the_hole_e": [0.69, -0.56], "correction_for_the_hole's_images_already_included_eV": 0.0}}, {"line": "Al 2p3/2", "atom": "Al9", "which_is": "surface Al bonded to 7 Al, and to Cl of the species", "atoms_like_it_with_itself": 1, "bond_lengths_ang": {"Al": "2.80 to 3.01", "species Cl": [2.4]}, "height_over_the_clean_face's_outermost_heavy_atom_ang": 0.3, "binding_energy_eV": {"r²SCAN": 73.11, "RPBE": 73.11, "PBEsol": 73.11}, "shifts": [{"from": "the substrate's own line", "eV": {"r²SCAN": 0.45, "RPBE": 0.46, "PBEsol": 0.47}, "initial-state_part_in_r²SCAN_eV": 0.5, "final-state_part_in_r²SCAN_eV": -0.05}], "in_r²SCAN": {"bader_charge_without_and_with_the_hole_e": [0.51, -0.7], "correction_for_the_hole's_images_already_included_eV": 0.0}}], "agreement_of_the_functionals": {"shifts_whose_sign_they_agree_on": 9, "shifts_whose_sign_they_disagree_on": 0, "their_mean_span": "0.09 eV, or 3% of the shifts' mean size"}, "clean_face's_top_atoms'_binding_energies_in_r²SCAN_eV": ["Al bonded to 9 Al, 0.0 Å deep: 72.58", "Al bonded to 12 Al, 2.3 Å deep: 72.63"], "structure": {"about": "In Å, with z along the outward normal. The atoms with lines are numbered, and the rest of the species and the slab's nearest atoms follow.", "cell_ang": [[11.281, 0.0, 0.0], [-5.641, 9.77, 0.0], [0.0, 0.0, 20.0]], "atoms": ["Mo1 0.00 0.00 0.00", "Cl2 2.30 0.97 0.51", "O3 -2.49 2.89 -1.17", "O4 -1.64 0.69 0.45", "Cl5 0.79 -2.01 0.95", "Al6 -2.45 1.08 -1.10", "Al7 -1.09 -1.25 -2.03", "Al8 -1.08 3.73 -1.99", "Al9 3.12 1.28 -1.72", "Al -3.95 3.65 -1.98", "Al 0.34 1.32 -2.21", "Al -1.10 -2.81 -4.32", "Al 1.68 -1.22 -2.02", "Al -2.52 -3.62 -1.98", "Al -2.50 -0.30 -4.24", "Al 1.71 3.75 -2.02", "Al -3.90 -1.14 -1.96", "Al 5.91 1.24 -1.98", "Al 4.51 3.69 -1.98", "Al 0.31 6.17 -1.99", "Al -2.51 4.53 -4.30", "Al -1.13 2.10 -4.32", "Al 0.31 4.55 -4.32", "Al 0.31 -3.73 -2.02", "Al -2.51 6.18 -2.04", "Al 4.53 -1.17 -1.97", "Al 0.31 -0.38 -4.36", "Al 3.13 -0.32 -4.26", "Al 4.52 2.07 -4.29", "Al 1.77 2.09 -4.32", "Al -3.93 2.08 -4.29"]}, "run_times": ["the ground state of a slab in VASP, in PBEsol and then RPBE and then r²SCAN (69 atoms): 1,074 s on 16 vCPUs (AMD EPYC).", "a core hole of a slab in VASP, in PBEsol and then RPBE and then r²SCAN, 9 runs (69 atoms): 1,015 to 2,401 s each on 16 vCPUs (AMD EPYC, Intel Xeon).", "a core hole of a slab in VASP, in r²SCAN and then RPBE and then PBEsol, 3 runs (69 atoms): 902 to 1,120 s each on 16 vCPUs (AMD EPYC)."]}